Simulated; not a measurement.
{"formula": "C10H16Br4Se", "space_group": "C2/c", "property": "spin–orbit splittings at the band edges", "method": {"name": "r²SCAN with spin–orbit coupling", "program": "dft", "known_error": "In our tests on 11 semiconductors with no atom heavier than tellurium, r²SCAN's split-off energies were typically 5% under the measured ones (in Carrier and Wei, arXiv:cond-mat/0403409), while its gaps are usually too narrow, and its spin splittings have had only one test against measurement (Sakano et al., arXiv:1205.3005)."}, "notes": ["The bands, and so the gap, were made self-consistent with spin–orbit coupling, with no atom moved.", "The crystal has an inversion, which with time reversal keeps every level twofold, so no band's spins are split.", "Coordinates of k are in the reciprocal axes of the conventional cell.", "The remaining notes are on the crystal's structure and ground state.", "In a crystal of molecules, the gap in r²SCAN+rVV10 was typically 35 to 45% narrower than by G₀W₀ in our tests."], "values": {"r²SCAN_gap_without_the_coupling_eV": 3.12, "r²SCAN_gap_with_the_coupling_eV": 3.04, "valence_top_at": "Γ", "conduction_bottom_at": "zone-boundary point k = (1, 0, 0)", "valence_spin_splitting_meV": 0, "valence_spin_splitting_coefficient_α_eV_Å": 0, "conduction_spin_splitting_meV": 0, "conduction_spin_splitting_coefficient_α_eV_Å": 0}, "structure": {"cell": {"a": 20.796, "b": 6.012, "c": 15.152, "beta": 132.64}, "sites": [["C", "8f", 0.0546, 0.0056, 0.2159], ["C", "8f", 0.0979, 0.215, 0.2957], ["C", "8f", 0.1263, 0.1098, 0.7303], ["C", "8f", 0.1806, 0.0823, 0.246], ["C", "8f", 0.1892, 0.2243, 0.3374], ["H", "8f", -0.0006, 0.0465, 0.1221], ["H", "8f", 0.0585, 0.3586, 0.2401], ["H", "8f", 0.1024, 0.2123, 0.3717], ["H", "8f", 0.1445, 0.1708, 0.161], ["H", "8f", 0.1661, 0.2175, 0.8091], ["H", "8f", 0.2101, 0.3942, 0.3428], ["H", "8f", 0.2377, 0.1493, 0.4262], ["H", "8f", 0.2431, 0.027, 0.2773], ["Se", "4e", 0, 0.7926, 0.25], ["Br", "8f", 0.0801, 0.3087, 0.5958], ["Br", "8f", 0.1419, 0.236, 0.9708]], "relaxed_in": "r²SCAN+rVV10", "starting_structure": "a measured one from the Crystallography Open Database"}, "ground_state": {"method": "r²SCAN+rVV10", "program": "dft", "energy_above_hull_meV_per_atom": 65, "magnetic_order": "none"}, "notes_on_the_results": {"notes": ["Without the coupling, neither edge is a threefold level that lies clear of the other bands, so no split-off energy is given."]}, "run_times": {"this_property": ["r²SCAN single point, 2 runs (62 atoms): 7 s (24 k-points) and 14 s (72 k-points) on 16 vCPUs (AMD EPYC).", "r²SCAN single point with band energies, 2 runs (62 atoms, 24 k-points): 14 s (bands at 29 k-points) and 22 s (bands at 59 k-points) on 16 vCPUs.", "r²SCAN+SOC single point with band energies (62 atoms, 24 k-points, with a search for the band edges over many further k-points): 25 s on 16 vCPUs (AMD EPYC).", "Together these used 22 vCPU-minutes."]}}